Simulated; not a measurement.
{"material": "Al0.67Sc0.33N with B on 8.33% of the cation sites, as a (0001) film at +1% biaxial strain", "wanted": "its permittivity, stiffness and piezoelectric constants", "series": ["Wurtzites with 4 B on cation sites, in a cell of 48 formula units, as a film at +1% strain: the host changes", "Al0.67Sc0.33N with 4 B on cation sites, in a cell of 48 formula units, as a film: the strain changes", "Al0.67Sc0.33N with 4 X on cation sites, in a cell of 48 formula units, as a film at +1% strain: the element X changes", "Al0.67Sc0.33N with n B on cation sites, in a cell of 48 formula units, as a film at +1% strain: the number n changes"], "method": "Plane-wave PAW DFT in our DFT code, at 0 K, in a neutral periodic cell of 48 formula units, Al28Sc16B4N48, with a smooth cutoff centred at 570 eV (510 in HSE06). Structures were searched with the learned potential PET-MAD, and relaxed on the forces of r²SCAN+rVV10. The cations are in one fixed quasi-random arrangement. The film is a bulk cell with no surfaces, whose plane is held at this strain from the same composition's stress-free wurtzite phase (positive is tensile). Its height is free. Values in r²SCAN, PBEsol and LDA are each relaxed again in that functional, on its own lattice. Gaps are between the last filled and the first empty level on four k-points that include Γ, after a search for lower electronic states, and HSE06's are on the r²SCAN+rVV10 structures. Optical permittivities and Born charges are by perturbation theory, on k-points that our DFT code refines. The ions' harmonic response, the stiffness and the Berry phases are by finite differences on the k-point (¼, ¼, ¼).", "definitions": "Permittivities are relative and at fixed strain, stiffnesses are at fixed field, and piezoelectric constants are the proper ones. All are those of one domain, with no part from moving walls, hopping defects or a change of phase. Axis 3 is c, from a cation to the anion that it bonds along c, and the tensors are averaged about it. d33f = e33/C33 and e31f = e31 − e33·C13/C33 are a clamped film's, kt² = e33²/(e33² + ε₀·ε33·C33), and the sound speed is the longitudinal one at open circuit. Stiffnesses are the slopes of the stress in the strained state, and C13 is that of σ3. The effective polar frequency is that at which one vibration with all the Born charges' strength would give the ions' part of the permittivity. The shifts are means along axis 3, for a field or a strain along it, and linearity is tested only there. Coordinations are Hoppe's effective ones.", "known_errors": ["Mean errors of r²SCAN+rVV10 against measurements at room temperature, with marks that were set beforehand: undoped wurtzites' stiffness, 5% on 15 values (mark 10%); undoped wurtzites' piezoelectric constants, 17% on 6 values (mark 20%); undoped wurtzites' static permittivity, 8% on 5 values (mark 15%); AlScN's stiffness, 5% on 14 values (mark 10%) and 8% on 6 changes with doping (mark 50%); AlScN's piezoelectric constants e, 10% on 11 values (mark 20%) and 22% on 2 changes with doping (mark 50%); AlScN's piezoelectric constants d, 13% on 7 values (mark 30%); d33 in wurtzite alloys other than AlScN, 57% on 4 values (mark 30%), which misses; their gain in d33, 37% on 6 changes with doping (mark 50%); AlN alloys' coupling, 36% on 7 values (mark 30%) and 65% on 2 changes with doping (mark 50%), which misses; AlN alloys' sound speed, 6% on 5 values (mark 7%) and 20% on 3 changes with doping (mark 50%); AlN alloys' static permittivity, 19% on 8 values (mark 20%); wurtzites' optical permittivity, 12% on 11 values (mark 10%) and 37% on 5 changes with doping (mark 50%), which misses.", "For AlN and its alloys alone, the sizes were off by these amounts: static permittivity −35 to +15% (9 values); constants e −13 to +24% (14 values); constants d −22 to +28% (9 values); coupling −4 to +94% (7 values); stiffness −16 to +14% (19 values); optical permittivity −6 to −3% (3 values).", "Most alloys' measured values are films' or resonators', and laboratories differ by up to about half, so that error may not all be the method's. Strained films, GaN's piezoelectric constants and hosts other than AlN, GaN and ZnO weren't checked against measurements.", "Against denser k-meshes, in three alloys, the semilocal permittivities, stiffnesses and e33 moved by 0.2% at most, and the shears' e by under 2%.", "In 8 polar cells VASP, along our DFT code's patterns of shifts, differed on average by 12.6% in the ions' part of ε33, 1.2% in e33 and 0.3% in C33.", "In 12 nitride alloys, the standard deviation between two or three quasi-random arrangements was 0 to 8% in e33, 1 to 12% in d33f and 0 to 5% in ε33."], "phases": {"wurtzite": {"static_permittivity_33": {"r²SCAN+rVV10": 17.29, "r²SCAN": 17.33, "PBEsol": 19.05, "LDA": 18.65}, "static_permittivity_11": {"r²SCAN+rVV10": 10.23, "r²SCAN": 10.26, "PBEsol": 10.84, "LDA": 10.65}, "optical_permittivity_33": {"r²SCAN+rVV10": 5.39, "r²SCAN": 5.36, "PBEsol": 5.95, "LDA": 5.92}, "optical_permittivity_11": {"r²SCAN+rVV10": 5.13, "r²SCAN": 5.11, "PBEsol": 5.61, "LDA": 5.57}, "e33_C_per_m2": {"r²SCAN+rVV10": 2.59, "r²SCAN": 2.42, "PBEsol": 2.86, "LDA": 3.12}, "e31_C_per_m2": {"r²SCAN+rVV10": -0.75, "r²SCAN": -0.72, "PBEsol": -0.81, "LDA": -0.85}, "e15_C_per_m2": {"r²SCAN+rVV10": -0.19, "r²SCAN": -0.18, "PBEsol": -0.19, "LDA": -0.19}, "d33f_pm_per_V": {"r²SCAN+rVV10": 14.36, "r²SCAN": 13.33, "PBEsol": 18.43, "LDA": 19.48}, "e31f_C_per_m2": {"r²SCAN+rVV10": -2.53, "r²SCAN": -2.33, "PBEsol": -3.07, "LDA": -3.4}, "thickness_coupling_kt2_percent": {"r²SCAN+rVV10": 19.6, "r²SCAN": 17.4, "PBEsol": 23.8, "LDA": 26.9}, "C33_GPa": {"r²SCAN+rVV10": 181, "r²SCAN": 181, "PBEsol": 155, "LDA": 160}, "C11_GPa": {"r²SCAN+rVV10": 295, "r²SCAN": 294, "PBEsol": 280, "LDA": 295}, "C12_GPa": {"r²SCAN+rVV10": 145, "r²SCAN": 141, "PBEsol": 143, "LDA": 154}, "C13_GPa": {"r²SCAN+rVV10": 124, "r²SCAN": 121, "PBEsol": 122, "LDA": 131}, "C44_GPa": {"r²SCAN+rVV10": 106, "r²SCAN": 105, "PBEsol": 101, "LDA": 106}, "sound_speed_along_c_km_per_s": {"r²SCAN+rVV10": 8.18, "r²SCAN": 8.11, "PBEsol": 7.78, "LDA": 7.96}, "gap_eV": {"r²SCAN+rVV10": 2.69, "r²SCAN": 2.71, "PBEsol": 2.25, "LDA": 2.21, "HSE06": 3.55}, "lattice_constants_A": {"r²SCAN+rVV10": [3.278, 4.856], "r²SCAN": [3.28, 4.878], "PBEsol": [3.284, 4.821], "LDA": [3.261, 4.761]}, "what_explains_them_in_r²SCAN+rVV10": {"c_over_a": 1.481, "mean_u": 0.4081, "least_and_most_buckling_of_a_column_A": [-0.08, 0.77], "volume_per_cation_site_A3": 22.59, "density_g_per_cm3": 3.355, "by_element": {"Al": {"coordination": 4.0, "bond_A": 1.909, "bader_charge_e": 2.49, "born_charge_11_33_e": [2.65, 2.79], "shift_against_N_pm_per_MV_per_cm": 0.36, "shift_against_N_pm_per_percent_of_strain": 1.23}, "Sc": {"coordination": 4.1, "bond_A": 2.099, "bader_charge_e": 1.89, "born_charge_11_33_e": [3.1, 3.41], "shift_against_N_pm_per_MV_per_cm": 0.74, "shift_against_N_pm_per_percent_of_strain": 1.88}, "B": {"coordination": 2.9, "bond_A": 1.512, "bader_charge_e": 2.24, "born_charge_11_33_e": [2.37, 2.48], "shift_against_N_pm_per_MV_per_cm": 0.29, "shift_against_N_pm_per_percent_of_strain": 0.23}, "N": {"coordination": 3.2, "bond_A": 1.85, "bader_charge_e": -2.27, "born_charge_11_33_e": [-2.77, -2.97]}}, "mean_stress_in_the_plane_GPa": 2.8, "effective_polar_frequency_11_33_per_cm": [597, 416], "ions'_part_of_the_permittivity_33": {"linear": 11.91, "between fields of ±1 MV/cm": 11.87}, "with_the_ions_clamped": {"e33_C_per_m2": -0.37, "C33_GPa": 363}, "ions'_part_of_e33_C_per_m2": {"linear": 2.97, "between strains of ±0.5%": 2.97}}}}, "changes": {"from": "Al0.67Sc0.33N with B on 8.33% of the cation sites, as a (0001) film at 0% biaxial strain", "the wurtzite phase's static permittivity along c": {"r²SCAN+rVV10": 0.43, "r²SCAN": 0.83, "PBEsol": 0.68, "LDA": 0.3, "methods_agree_on_the_sign": "yes"}, "the wurtzite phase's e33, in C/m²": {"r²SCAN+rVV10": 0.45, "r²SCAN": 0.38, "PBEsol": 0.52, "LDA": 0.54, "methods_agree_on_the_sign": "yes"}, "the wurtzite phase's d33 with its plane clamped, in pm/V": {"r²SCAN+rVV10": 3.4, "r²SCAN": 2.94, "PBEsol": 4.73, "LDA": 4.91, "methods_agree_on_the_sign": "yes"}, "the wurtzite phase's thickness coupling kt², in %": {"r²SCAN+rVV10": 6.0, "r²SCAN": 4.7, "PBEsol": 7.3, "LDA": 8.1, "methods_agree_on_the_sign": "yes"}, "the wurtzite phase's C33, in GPa": {"r²SCAN+rVV10": -15, "r²SCAN": -16, "PBEsol": -16, "LDA": -17, "methods_agree_on_the_sign": "yes"}}, "r²SCAN+rVV10_structure_of_the_wurtzite_phase": {"cell_A": [[9.833, 0.0, 0.0], [0.0, 11.354, 0.0], [0.0, 0.0, 9.711]], "fractional_positions": {"Al": "0.0057 0.0078 0.0024; 0.1695 0.2467 0.0127; 0.9991 0.1620 0.2573; 0.9976 0.0109 0.5108; 0.1519 0.2599 0.4953; 0.9947 0.1874 0.7544; 0.1704 0.9352 0.2579; 0.9918 0.4954 0.5031; 0.0092 0.6721 0.7403; 0.1643 0.9245 0.7521; 0.3370 0.1728 0.2661; 0.5069 0.4076 0.2633; 0.5136 0.2489 0.5070; 0.3361 0.4997 0.0188; 0.5015 0.7443 0.9981; 0.5164 0.9200 0.2639; 0.5155 0.7442 0.5149; 0.5105 0.9078 0.7492; 0.8396 0.2403 0.9988; 0.6754 0.1602 0.2599; 0.6797 0.9962 0.5083; 0.8309 0.2556 0.5061; 0.6738 0.1621 0.7528; 0.8502 0.9152 0.2635; 0.6866 0.4945 0.5127; 0.8293 0.7487 0.5089; 0.6801 0.6511 0.7621; 0.8461 0.9188 0.7523", "Sc": "0.1492 0.4227 0.2236; 0.0039 0.4865 0.9335; 0.1593 0.7547 0.0199; 0.1541 0.7579 0.4657; 0.3421 0.0022 0.9961; 0.5101 0.2601 0.9986; 0.3432 0.0009 0.4932; 0.3231 0.1784 0.7344; 0.5027 0.4218 0.7386; 0.3493 0.6762 0.2481; 0.3292 0.4901 0.4741; 0.3202 0.6622 0.7364; 0.6781 0.9930 0.9991; 0.8245 0.4180 0.2278; 0.8414 0.7402 0.9967; 0.6751 0.6655 0.2467", "B": "0.1620 0.4226 0.6968; 0.9481 0.6498 0.2772; 0.7899 0.3866 0.7782; 0.6106 0.5208 0.0224", "N": "0.0027 0.0034 0.1993; 0.1665 0.2315 0.2082; 0.9910 0.1708 0.4536; 0.1423 0.4148 0.4376; 0.0026 0.0171 0.7033; 0.1418 0.2864 0.6923; 0.0070 0.1708 0.9479; 0.1796 0.4105 0.0003; 0.9733 0.5403 0.2004; 0.1819 0.7741 0.2318; 0.9724 0.6546 0.4325; 0.1549 0.9399 0.4501; 0.0414 0.5064 0.6981; 0.1544 0.7673 0.6909; 0.0069 0.6637 0.9288; 0.1617 0.9274 0.9480; 0.3493 0.0080 0.2277; 0.5079 0.2455 0.2166; 0.3329 0.1891 0.4686; 0.5267 0.4111 0.4617; 0.3410 0.9910 0.7109; 0.5163 0.2451 0.7054; 0.3300 0.1787 0.9474; 0.5062 0.4448 0.9553; 0.3470 0.4909 0.2258; 0.5185 0.7686 0.1918; 0.3476 0.6732 0.4701; 0.5261 0.9051 0.4593; 0.3029 0.4731 0.6924; 0.5195 0.7384 0.7092; 0.3371 0.6610 0.9715; 0.5089 0.8993 0.9407; 0.6814 0.9970 0.2158; 0.8374 0.2364 0.1934; 0.6729 0.1615 0.4569; 0.8342 0.4129 0.4445; 0.6770 0.9970 0.7059; 0.8228 0.2653 0.7031; 0.6794 0.1652 0.9450; 0.8257 0.3910 0.9222; 0.6411 0.4950 0.1695; 0.8630 0.7501 0.2153; 0.6720 0.6577 0.4625; 0.8433 0.9146 0.4608; 0.7058 0.4862 0.7075; 0.8360 0.7472 0.7066; 0.6545 0.6392 0.9635; 0.8568 0.9167 0.9451"}}, "run_times": ["one phase's search with PET-MAD, and its r²SCAN+rVV10 relaxations in our DFT code, 2 runs (96 atoms): 232 to 321 s each on 8 vCPUs (AMD EPYC).", "one phase's r²SCAN+rVV10 relaxations in our DFT code as a clamped film, with starts and steps from PET-MAD (96 atoms): 236 s on 8 vCPUs (AMD EPYC).", "r²SCAN+rVV10 relaxations and responses to fields and strains, for 1 phase, in our DFT code (96 atoms): 718 s on 16 vCPUs (AMD EPYC).", "the phases relaxed again in r²SCAN, in our DFT code, with steps from PET-MAD (96 atoms): 57 s on 8 vCPUs (AMD EPYC).", "r²SCAN relaxations and responses to fields and strains, for 1 phase, in our DFT code (96 atoms): 377 s on 16 vCPUs (AMD EPYC).", "the phases relaxed again in PBEsol, in our DFT code, with steps from PET-MAD (96 atoms): 57 s on 8 vCPUs (AMD EPYC).", "PBEsol relaxations and responses to fields and strains, for 1 phase, in our DFT code (96 atoms): 331 s on 16 vCPUs (AMD EPYC).", "the phases relaxed again in LDA, in our DFT code, with steps from PET-MAD (96 atoms): 52 s on 8 vCPUs (AMD EPYC).", "LDA relaxations and responses to fields and strains, for 1 phase, in our DFT code (96 atoms): 260 s on 16 vCPUs (AMD EPYC).", "HSE06 single points in our DFT code, with a search for lower electronic states (96 atoms): 17 s on one H200."]}